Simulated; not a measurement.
{"formula": "YCu4Sn", "space_group": "F-43m", "property": "plasma frequency and Fermi velocity", "method": {"name": "r²SCAN", "program": "The DFT code and BoltzTraP2 26.3.1", "known_error": "In our tests on 28 metals, its plasma frequencies missed the measured ones by 13% in the median and were mostly too high, most of all in the magnets Fe and FeSn, at 1.7 and 2.6 times the measured."}, "notes": ["BoltzTraP2 interpolated the bands from 195 irreducible k-points. The sums over the Fermi surface are at 300 K, without spin–orbit coupling. The plasma frequency is Drude's, unscreened. All electrons are taken to have one mean free path λ, which isn't calculated. Correlations that make electrons heavier are left out."], "values": {"plasma_frequency_eV": 4.67, "rms_fermi_velocity_1e5_m_per_s": 4.9, "resistivity_times_mean_free_path_1e-16_ohm_m2": 11.7}, "structure": {"cell": {"a": 7.221}, "sites": [["Y", "4a", 0, 0, 0], ["Cu", "16e", 0.625, 0.625, 0.625], ["Sn", "4c", 0.25, 0.25, 0.25]], "relaxed_in": "r²SCAN", "starting_structure": "a calculated one from the Alexandria database"}, "ground_state": {"method": "r²SCAN", "program": "dft", "energy_above_hull_meV_per_atom": 142, "magnetic_order": "none"}, "notes_on_the_results": {"notes": ["On their own k-mesh, these sums have 0.54 states per eV and atom at the Fermi level."]}, "run_times": {"this_property": ["r²SCAN single point with band energies, 5 runs (6 atoms, 8×8×8 k-mesh): from 12 s (bands at 35 k-points) to 34 s (bands at 320 k-points) on 4 vCPUs (AMD EPYC), summing to 1.9 min.", "BoltzTraP2, band interpolation and Boltzmann transport, 3 runs (6 atoms, 3 bands): from 6 s (35 irreducible k-points) to 9 s (195 irreducible k-points) on 4 vCPUs (AMD EPYC), summing to 22 s.", "Together these used 9.0 vCPU-minutes."]}}